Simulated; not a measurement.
{"film": "densified amorphous SiO₂", "guest": "Ba", "method": "Plane-wave PAW DFT in our DFT code, at Γ, in fixed periodic cells with one added atom of the guest. Many starts were proposed by a learned potential, and r²SCAN found every structure here, with a cutoff of 330 eV, coarse grids and a held total spin. Energies are single points at those structures, with a free spin and the program's search for lower electronic states, in r²SCAN, r²SCAN+rVV10 and PBEsol at 570 eV, and in HSE06 and DD-PBE0 at 510 eV. (The cutoffs are smooth, and the program's warnings quote their upper ends, 10% higher.) Another method may prefer another site, spin or path than r²SCAN's. DD-PBE0 is PBE0 with 1/ε∞ of exact exchange, here 0.43. A full shell with a wide gap was tested for a magnetic state only in r²SCAN. There is no spin–orbit coupling, and no thermal or zero-point term. A cell's highest filled and lowest empty Kohn–Sham levels are given where they lie at the guest, shifted for its images, which can put them outside the gap.", "cells": "The film is modelled by 5 periodic cells, with no surface, which were chosen from 12 for a low energy and a wide gap. Each was built from chosen groups, with no dangling bond, by Wooten, Winer and Weaire's bond switching on our own rough springs, at a chosen 2.7 g/cm³, so its chemistry is assumed, and a deposited film has more defects. The learned potential PET-MAD-S 1.6 then relaxed each, with or without a brief anneal, and kept whichever of 40 or more local disturbances lowered it, and r²SCAN+rVV10 relaxed it to zero stress. This record uses 2 of them.", "check_against_measurements": "We found no measured energy of solution or charge level to check these against. Ten ions' bonds in silica, two silicate glasses and As₂Se₃ were a mean of 3.7% from those in X-ray absorption, and mostly too long, which missed our mark of 3%. The measured ions have compensating charges nearby, which these lack, and six are in a glass of another composition.", "known_errors": "Cells scatter by a median 0.14 eV, and in 10 trials another seed's first search moved the stablest energy by a mean of 0.15 eV (each about 6% of a typical one), and at worst by 0.65 eV. In cells four times as large, 9 energies at charge +1 moved by a mean of 0.02 eV (about 1%), 16 at +2 by 0.10 eV (2%), and 10 at higher charges by 0.25 eV (5%), and at worst by 0.53 eV. About a tenth of charged sites have a potential that is centred away from the guest, and can be further off. VASP's r²SCAN, at the same structures, differed from 21 energies of solution by a mean of 0.04 eV (1.5%). A search twice as hard found a site over 0.1 eV lower for 16 of 81 charges, and ended that much higher for 3. Real films have rarer and deeper sites, and other defects, than a few small cells do, and their density may differ.", "film_alone": {"atoms_in_a_cell": {"Si": 40, "O": 80}, "density_g_per_cm3": 2.57, "r²SCAN_permittivity_at_Γ_as_a_median_of_three_cells": {"static": 4.32, "optical": 2.33}, "gap_at_Γ_eV": {"r²SCAN": 6.37, "r²SCAN+rVV10": 6.26, "PBEsol": 5.62, "HSE06": 7.54, "DD-PBE0": 10.23}}, "definitions": "An energy of solution is that of moving one atom from its own crystal (bcc Ba, relaxed in each semilocal method on a dense mesh), or from the vacuum, to the lowest site found in a cell. Any electrons go to or from the middle of that method's gap. A real contact sets another Fermi level, and each eV higher adds the charge × 1 eV, so a negative energy needn't mean that the metal dissolves. A charge is the whole cell's, and needn't be the guest's oxidation state. Its images are corrected by Kumagai and Oba's scheme. Charges from 0 to +2 were tried. A learned potential relaxed over 100 starts in a cell, in its voids and its bonds, and at each charge r²SCAN relaxed the lowest few and some others. The guest replaces no atom, so a slow reaction with the film could end lower. A charge has values only if r²SCAN leaves no loose electron, hole or spin in the film in at least half of the cells, though the film's own bonds may take up or give a pair of electrons. A level under 0 or over the gap lies in a band. Two of the film's atoms count as bonded up to 0.33 Å over their covalent radii's sum, unless both are Si, Ge, B or P and they share two or more N, O or C neighbours. A bond is listed as broken or made only if their distance also changes by over 0.5 Å, and a metal's contacts with metals, Si or Ge aren't listed.", "stablest_charge_at_mid-gap": {"r²SCAN": "+2", "r²SCAN+rVV10": "+2", "PBEsol": "+2", "HSE06": "+2", "DD-PBE0": "+2"}, "its_mean_energy_of_solution_eV": {"from_its_crystal": {"r²SCAN": -2.87, "r²SCAN+rVV10": -3.23, "PBEsol": -2.61}, "from_the_free_atom": {"r²SCAN": -4.88, "r²SCAN+rVV10": -5.42, "PBEsol": -4.73, "HSE06": -4.84, "DD-PBE0": -5.53}}, "references'_moments_μB": {"an_atom_of_its_crystal": {"r²SCAN": 0.0, "r²SCAN+rVV10": 0.1, "PBEsol": 0.0}}, "mean_charge_levels_over_the_valence_edge_eV": {"r²SCAN": {"+2/0": 4.21}, "r²SCAN+rVV10": {"+2/0": 4.19}, "PBEsol": {"+2/0": 3.7}, "HSE06": {"+2/0": 5.09}, "DD-PBE0": {"+2/0": 6.83}}, "methods_agree_on": {"the_stablest_charge": true, "the_sign_from_its_crystal": true, "the_sign_from_the_free_atom": true}, "by_charge": {"0": {"mean_from_its_crystal_eV": {"r²SCAN": -0.82, "r²SCAN+rVV10": -1.11, "PBEsol": -0.83}, "mean_from_the_free_atom_eV": {"r²SCAN": -2.83, "r²SCAN+rVV10": -3.3, "PBEsol": -2.95, "HSE06": -2.2, "DD-PBE0": -2.1}, "r²SCAN_lowest_sites": {"cell 1": {"from_its_crystal_eV": -0.55, "film's_bonds_changed": {"broken": {"Si–O": 1}, "made": {"Si–Si": 1}}, "neighbours_Å": "O 2.39, O 2.60, O 2.71, O 2.75, O 2.76, O 3.14, O 3.25", "guest's_Bader_charge_e": 1.67, "cell's_moment_μB": 0, "atoms_within_3.6_Å_of_the_guest_xyz": "O 0.86 2.09 0.78; O 1.44 1.32 -1.72; O 2.09 -1.72 -0.15; O 0.58 -1.89 1.91; O -2.56 -0.74 0.72; O -1.89 -1.94 -1.58; O -2.01 1.28 2.20; Si 0.44 2.41 -2.39; Si 1.83 -2.67 1.14; Si -3.11 -1.27 -0.74; O 1.43 -1.76 -2.65; Si 0.26 3.48 0.36; O 3.30 1.17 0.29; O -0.85 1.62 -3.00; O -0.15 3.37 -1.23"}, "cell 2": {"from_its_crystal_eV": -1.09, "film's_bonds_changed": {"broken": {"Si–O": 1}, "made": {"Si–Si": 1}}, "neighbours_Å": "O 2.31, O 3.04, O 3.10, O 3.11, O 3.22, O 3.26, O 3.28, O 3.29", "guest's_Bader_charge_e": 1.68, "cell's_moment_μB": 0, "atoms_within_3.6_Å_of_the_guest_xyz": "O -0.54 2.24 0.04; O 1.30 1.24 -2.45; O 2.16 0.00 2.22; O -1.27 1.09 -2.63; O 2.70 1.72 0.37; O -1.75 1.64 2.17; O 2.33 -1.09 -2.00; O -0.53 -1.37 -2.94; O -0.36 -3.13 -0.94; Si -1.01 2.92 1.38; O -3.31 -0.99 0.37"}}}, "+1": {"mean_from_its_crystal_eV": {"r²SCAN": -1.46, "r²SCAN+rVV10": -1.79, "PBEsol": -1.25}, "mean_from_the_free_atom_eV": {"r²SCAN": -3.47, "r²SCAN+rVV10": -3.99, "PBEsol": -3.37, "HSE06": -3.04, "DD-PBE0": -3.35}, "r²SCAN_lowest_sites": {"cell 1": {"from_its_crystal_eV": -1.08, "charge_correction_in_that_eV": 0.52, "film's_bonds_changed": "none", "neighbours_Å": "O 2.64, O 2.69, O 2.70, O 2.74, O 2.76, O 3.00, O 3.18", "guest's_Bader_charge_e": 1.7, "cell's_moment_μB": 1.0, "guest's_Hirshfeld_moment_μB": 0.01, "atoms_within_3.6_Å_of_the_guest_xyz": "O 1.58 1.26 -1.69; O -2.46 -0.72 0.80; O 2.14 -1.64 -0.05; O 1.52 2.23 0.53; O 0.66 -1.79 2.00; O -1.83 -1.86 -1.48; O -1.81 1.21 2.32; Si -3.07 -1.23 -0.64; Si 0.62 2.38 -2.40; O -0.71 1.62 -2.94; Si 2.81 1.90 -0.64; O 1.56 -1.70 -2.57; Si 1.93 -2.58 1.27; O 0.07 3.35 -1.22; Si 0.58 3.52 0.32"}, "cell 2": {"from_its_crystal_eV": -1.84, "charge_correction_in_that_eV": 0.52, "film's_bonds_changed": {"broken": {"Si–O": 1}, "made": {"Si–O": 1}}, "neighbours_Å": "O 2.52, O 2.96, O 2.99, O 3.03, O 3.08, O 3.11, O 3.19, O 3.22, O 3.22", "guest's_Bader_charge_e": 1.71, "cell's_moment_μB": 1.0, "guest's_Hirshfeld_moment_μB": 0.03, "highest_filled_level": {"over_the_film's_valence_edge_eV": 2.26, "share_on_the_guest": 0.01}, "lowest_empty_level": {"over_the_film's_valence_edge_eV": 4.73, "share_on_the_guest": 0.06}, "atoms_within_3.6_Å_of_the_guest_xyz": "O -0.12 2.49 0.37; O 2.24 1.85 0.58; O -0.51 -2.80 -0.92; O 1.17 1.44 -2.39; O 2.15 -0.91 -2.01; O 2.08 0.07 2.32; O -0.66 -1.09 -2.92; O -1.41 1.33 -2.57; O -2.00 1.64 1.91; Si -1.65 2.84 0.78; Si 3.16 0.73 1.26; O 3.50 -0.39 0.13"}}}, "+2": {"mean_from_its_crystal_eV": {"r²SCAN": -2.87, "r²SCAN+rVV10": -3.23, "PBEsol": -2.61}, "mean_from_the_free_atom_eV": {"r²SCAN": -4.88, "r²SCAN+rVV10": -5.42, "PBEsol": -4.73, "HSE06": -4.84, "DD-PBE0": -5.53}, "r²SCAN_lowest_sites": {"cell 1": {"from_its_crystal_eV": -2.72, "charge_correction_in_that_eV": 1.67, "film's_bonds_changed": "none", "neighbours_Å": "O 2.67, O 2.68, O 2.72, O 2.79, O 2.83, O 3.04, O 3.22, O 3.24, O 3.35", "guest's_Bader_charge_e": 1.72, "cell's_moment_μB": 0, "atoms_within_3.6_Å_of_the_guest_xyz": "O -2.44 -0.55 0.93; O 2.25 -1.45 0.15; O 1.77 1.54 -1.37; O 0.73 -1.58 2.17; O -1.83 -1.68 -1.35; O 1.38 2.55 0.89; O 1.59 -1.52 -2.35; O -0.56 1.67 -2.72; Si -3.07 -1.08 -0.50; O -1.79 1.38 2.47; Si 0.71 2.53 -2.18; Si 1.99 -2.40 1.46; Si 2.61 2.29 -0.15; Si 2.89 -1.62 -1.36"}, "cell 2": {"from_its_crystal_eV": -3.02, "charge_correction_in_that_eV": 1.7, "film's_bonds_changed": "none", "neighbours_Å": "O 2.77, O 3.00, O 3.02, O 3.07, O 3.09, O 3.15, O 3.17, O 3.25, O 3.32, O 3.40", "guest's_Bader_charge_e": 1.76, "cell's_moment_μB": 0, "atoms_within_3.6_Å_of_the_guest_xyz": "O 0.45 2.68 0.55; O -0.29 -2.84 -0.94; O -0.49 -0.99 -2.81; O -1.18 1.43 -2.44; O 1.39 1.50 -2.31; O -1.52 1.86 2.04; O 2.40 -0.83 -1.91; O 2.34 0.27 2.24; O -3.24 -0.64 0.30; O 2.85 1.83 0.31; O 0.38 -1.15 3.36"}}}}, "doubts": ["Some of these results are doubtful; see the notes after them."], "notes_on_the_results": {"doubts": ["At charge +1 in cell 1, in r²SCAN, r²SCAN+rVV10, PBEsol and HSE06, an electron lies in the film, away from the guest.", "At charge +1 in cell 1, in DD-PBE0, much of the spin lies in the film, away from the guest."]}, "run_times": ["the guest's starting places, by geometry alone, 2 runs: 10 to 13 s each on 4 vCPUs (AMD EPYC 9755).", "relaxations with a learned potential, and not DFT, 12 runs (121 atoms): 3 to 23 s each on one shared H100.", "relaxations at each charge, in r²SCAN at the searches' cutoff, in our DFT code, 2 runs (121 atoms): 51 to 60 s each on one H100.", "single points in r²SCAN, then r²SCAN+rVV10, then PBEsol, with the search for lower states, in our DFT code, 8 runs (120 to 121 atoms): 51 to 320 s each on 8 vCPUs (AMD EPYC, AMD EPYC 9755).", "single points in HSE06, then DD-PBE0, with the search for lower states, in our DFT code, 2 runs (120 atoms): 13 to 21 s each on one H200.", "single points in HSE06, then DD-PBE0, with the search for lower states, in our DFT code, 6 runs (121 atoms): 15 to 31 s each on one H100.", "relaxations of the film with the guest taken out, in r²SCAN at the searches' cutoff, in our DFT code, 2 runs (120 atoms): 161 to 253 s each on 4 vCPUs (AMD EPYC 9755).", "the free atom in r²SCAN, in our DFT code (1 atoms): 441 s on 8 vCPUs (AMD EPYC).", "the free atom in r²SCAN+rVV10, in our DFT code (1 atoms): 303 s on 8 vCPUs (AMD EPYC).", "the free atom in PBEsol, in our DFT code (1 atoms): 15 s on 8 vCPUs (AMD EPYC).", "the free atom in HSE06, in our DFT code (1 atoms): 33 s on 8 vCPUs (AMD EPYC).", "the free atom in DD-PBE0, in our DFT code (1 atoms): 78 s on 8 vCPUs (AMD EPYC 9755).", "the guest's own crystal, relaxed in r²SCAN, in our DFT code (1 atoms): 53 s on 8 vCPUs (AMD EPYC).", "the guest's own crystal, relaxed in r²SCAN+rVV10, in our DFT code (1 atoms): 241 s on 8 vCPUs (AMD EPYC).", "the guest's own crystal, relaxed in PBEsol, in our DFT code (1 atoms): 17 s on 8 vCPUs (AMD EPYC)."]}